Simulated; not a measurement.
{"formula": "B5H11", "space_group": "P2_1/c", "property": "band gap", "method": {"name": "HSE06, without phonons or spin–orbit coupling, but for the values that name the coupling", "program": "dft", "known_error": "In our tests on crystals of molecules or rare-gas atoms, HSE06's gap was 2 to 4.6 eV narrower than our G₀W₀'s and 3.8 narrower than one measured band gap, though 0.3 above one edge of absorption."}, "notes": ["Coordinates of k are in the reciprocal axes of the conventional cell."], "values": {"band_gap_eV": 5.78, "gap_type": "indirect", "valence_top_at": "Γ", "conduction_bottom_at": "zone-boundary point k = (0.5, 0, 0)", "least_direct_gap_eV": 5.89, "least_direct_gap_at": "Γ", "band_gap_with_spin_orbit_eV": 5.78}, "structure": {"cell": {"a": 6.767, "b": 8.157, "c": 11.714, "beta": 122.42}, "sites": [["B", "4e", -0.0112, 0.2138, 0.115], ["B", "4e", 0.1697, 0.1623, 0.2928], ["B", "4e", 0.2058, 0.0443, 0.1818], ["B", "4e", 0.4525, 0.1091, 0.3297], ["B", "4e", 0.4793, 0.1071, 0.1906], ["H", "4e", 0.0165, 0.1679, 0.5639], ["H", "4e", 0.0628, 0.2045, 0.7344], ["H", "4e", 0.1044, 0.1105, 0.3615], ["H", "4e", 0.1269, 0.1285, 0.0757], ["H", "4e", 0.1415, 0.5941, 0.6631], ["H", "4e", 0.2066, 0.6677, 0.4309], ["H", "4e", 0.3736, 0.2364, 0.3697], ["H", "4e", 0.3827, 0.5046, 0.2941], ["H", "4e", 0.4136, 0.6981, 0.1934], ["H", "4e", 0.4378, 0.2143, 0.1116], ["H", "4e", 0.4386, 0.5192, 0.0779]], "relaxed_in": "r²SCAN+rVV10", "starting_structure": "a calculated one from the Materials Project"}, "ground_state": {"method": "r²SCAN+rVV10", "program": "dft", "energy_above_hull_meV_per_atom": 32, "band_gap_eV": 4.94, "magnetic_order": "none"}, "notes_on_the_results": {"notes": ["Spin–orbit coupling doesn't change the gap in r²SCAN on this structure, and so is taken not to change HSE06's."]}, "run_times": {"this_property": ["HSE06 single point with band energies (64 atoms, 12 k-points, bands at 6 k-points): 23 s on 16 vCPUs (AMD EPYC).", "r²SCAN single point, 2 runs (64 atoms): 7 s (24 k-points) and 13 s (72 k-points) on 16 vCPUs (AMD EPYC).", "r²SCAN single point with band energies, 2 runs (64 atoms, 24 k-points): 8 s (bands at 10 k-points) and 14 s (bands at 37 k-points) on 16 vCPUs (AMD EPYC).", "r²SCAN+SOC single point with band energies (64 atoms, 24 k-points, with a search for the band edges over many further k-points): 15 s on 16 vCPUs (AMD EPYC).", "Together these used 21 vCPU-minutes.", "Of these, the runs added for a study of the band edges with spin–orbit coupling (methods run: r²SCAN, r²SCAN+SOC) used 15 vCPU-minutes.", "A calculation may also rest on runs that weren't added for it."]}}